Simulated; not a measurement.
{"formula": "GdAg2Si2", "space_group": "I4/mmm", "property": "surface energy and work function", "of": {"face": "(1 0 1)", "terminations": ["Gd, with Ag at 0.97 Å beneath it as cut", "Ag, with Si at 0.56 Å beneath it as cut"]}, "method": {"name": "r²SCAN on a slab", "program": "dft", "known_error": "In our r²SCAN tests on four faces of Fe and Ni, work functions were 0.25 to 1.0 eV too low, and Fe's mean surface energy matched measurement; other magnets' are untested."}, "notes": ["The slab was started in the crystal's magnetic order, and no other was tried at the face.", "The surface stress is rough: in our test on one face of a metal, it went from 0.8 to 1.9 N/m with the mesh and the thickness.", "The moments are sizes, for each element's outermost atoms, however deep those lie. Each is within a sphere whose radius is about 0.4 of its atom's shortest bond, so a change in that bond at the face changes the value by that alone.", "The cut breaks 16.7 Gd–Ag (3.39 Å), 16.7 Gd–Si (3.16 Å), 8.4 Ag–Ag (2.94 Å) and 8.4 Ag–Si (2.59 Å) bonds per nm², for the two new faces together.", "The slab's two sides differ, so its energy and stress are their means, and any pair of numbers is in the order of the terminations.", "The slab is bare and stoichiometric. A learned potential (PET-OMat, with Tb for Gd) chose its cut and starting positions, from which r²SCAN relaxed it, with its middle held. A reconstruction may have been missed, and no other thickness was tried.", "The remaining notes are on the crystal's structure and ground state.", "r²SCAN can choose the wrong magnetic order in a metal."], "values": {"mean_surface_energy_J_per_m2": 1.4, "work_function_eV": [2.79, 4.55], "mean_tensile_surface_stress_averaged_over_directions_N_per_m": 0.7, "outer_atoms_move_out_from_slab_middle_A": [{"Gd": -0.3}, {"Ag": -0.21}], "moment_within_spheres_of_topmost_atoms_μB": [{"Gd": 7.2}, {"Gd": 7.1}], "their_moment_within_spheres_in_the_crystal_μB": [{"Gd": 7.1}, {"Gd": 7.1}]}, "structure": {"cell": {"a": 4.16, "c": 10.731}, "sites": [["Gd", "2a", 0, 0, 0], ["Ag", "4d", 0, 0.5, 0.25], ["Si", "4e", 0, 0, 0.3932]], "relaxed_in": "r²SCAN", "starting_structure": "a calculated one from the Materials Project", "slab": {"atoms": 20, "thickness_A": 15.5, "surface_cell": {"a": 4.16, "b": 6.12, "gamma": 109.9}}}, "ground_state": {"method": "r²SCAN", "program": "dft", "energy_above_hull_meV_per_atom": 0, "magnetic_order": "antiferromagnetic"}, "notes_on_the_results": {"notes": ["Another cut of this face gives 1.36 J/m²."]}, "run_times": {"this_property": ["The learned potential PET-OMat, first guess at the structure, which DFT may not use (10 atoms): 8 s on 4 vCPUs (AMD EPYC).", "The learned potential PET-OMat, screening and relaxations of candidate slabs, 3 runs (at most 96 atoms): from 33 s (1 face) to 3.1 min (12 faces) on 16 vCPUs, summing to 4.4 min.", "r²SCAN relaxation in a fixed cell, 5 runs (spin-polarised, cell with vacuum): from 52 s (20 atoms, 45 k-points, 4 steps) to 3.3 min (40 atoms, 30 k-points, 4 steps) on 16 vCPUs, summing to 8.7 min.", "r²SCAN single point, 9 runs (spin-polarised): from 36 s (10 atoms, 1,183 k-points) to 5.4 min (20 atoms, 567 k-points) on 16 vCPUs (Intel Xeon), summing to 21 min.", "Together these used 9.0 vCPU-hours.", "These runs were for 5 cuts of its faces together."]}}